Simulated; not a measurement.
{"step": "Ge–H + HF → Ge–F + H₂", "site": "a dangling bond on Ge, backed by two Si and one Ge", "place": "0.9 Å into the Si₀.₂₅Ge₀.₇₅ from interface 1, relaxed Si₀.₂₅Ge₀.₇₅(001) under SiO₂", "stack": "SiO₂ on relaxed Si₀.₂₅Ge₀.₇₅(001)", "series": ["a molecule that takes the H off one passivated site (at H106, a dangling bond on Ge, backed by two Si and one Ge) in a stack of SiO₂ on relaxed Si₀.₂₅Ge₀.₇₅(001), by the molecule", "the step X–H + HF → X–F + H₂ (X is the site's own atom), at the dangling bonds in a stack of SiO₂ on relaxed Si₀.₂₅Ge₀.₇₅(001)", "X–H + HF → X–F + H₂ (X is the site's own atom), at the dangling bond that H106 leaves in a stack of SiO₂ on relaxed Si₀.₇₅Ge₀.₂₅(001), and in stacks of the same bonding, by the channel's share of Ge"], "model": "The clean cell has 212 atoms and is 11.2 × 11.2 Å in the plane. It repeats 18 Å of Si₀.₂₅Ge₀.₇₅ and 12 Å of amorphous SiO₂, with no vacuum. In the plane the Si₀.₂₅Ge₀.₇₅ has r²SCAN's lattice constant (a = 5.611 Å). The alloy is ordered, but its atoms that bond to the film's anions are all Si, and those that bear H are Ge. Its band edges are those of a 16-atom cell of another order, which in r²SCAN lay within 0.06 eV (about 10% of the gap) of the mean of six random 64-atom ones. The film is one small, fully bonded network of about 2.2 g/cm³, which stands in for the glass. The channel's atoms with one, two and three bonds to O number 5, 2 and 1 at interface 1, and 4, 3 and 2 at interface 2. The cell has the bonds of a model of SiO₂ on relaxed Si₀.₅Ge₀.₅(001). That is one of 48 networks that were annealed by switching bonds under a model of springs, with four H atoms on chosen sorts of site. The learned potential PET-MAD relaxed the lowest, and r²SCAN chose among eight for a low energy, a clean gap, a small field in the channel and a usual density. The cell was aged until 47 anneals and pushes with PET-MAD proposed nothing that r²SCAN put 0.01 eV lower. r²SCAN then relaxed its atoms and its period. A real interface has many local structures, and this is only one. The alloy's order has two planes of pure Ge and two of half Ge in turn, which a trend with depth will follow.", "method": "Plane-wave PAW DFT in our DFT code, with waves that fade out about a cutoff of 510 eV and end at 561, the one k-point (¼, ¼, ¼) and 0.01 eV of Gaussian smearing. A model of springs sketched routes for this step, with its possible partners and the sides from which they meet. A learned potential followed those, and proposed 2 routes. The meta-GGA r²SCAN took a single point at each one's top, and relaxed the ends of each, with all atoms free in a fixed lattice. It ran a climbing-image nudged elastic band of five inner images on 2 of them, and the one with about the lowest top is given, with a preference for the named bonds and for low ends. The screened hybrid HSE06 then relaxed that route's ends and band again. The values in the double range-separated hybrid HISS are single points on HSE06's structures. The values in r²SCAN+rVV10 and the GGA RPBE are single points on r²SCAN's structures. The periodic images of each stage's fitted dipole are removed by this study's own model of layered dielectrics. Every functional's start, top and end were solved with a search for lower electronic states. This is one step at one site of one model, and another mechanism can be lower. The energies have no vibrations, tunnelling or temperature.", "known_errors": "Against 10 measured activation energies of H₂'s reaction with dangling bonds and of the H's loss, with zero-point terms, HSE06 was 0.35 eV off on average (16% of their size). That missed our marks, but beat predicting no change between like cases. The others' mean misses were: HISS 0.36 eV (17%), r²SCAN 0.39 eV (18%). At the Si and Ge of a channel, its barriers counted from H₂ in the gas were on average 0.33 eV too low (21%), and its energies to free an H atom 0.48 eV too high (18%). Some of the measured barriers count from H₂ dissolved in the oxide, which could move that first error by 0.1 eV (6%) either way. Those are all in Si, SiGe, SiC or SiO₂, and no other material's, passivant's or step's energy was checked. In 162 cases drawn at random, a wider search from another seed found a top over 0.1 eV lower in r²SCAN for 11, by up to 1.05 eV (65% of its barrier). In 124 cases, VASP's r²SCAN barrier on the same structures differed by 0.01 eV on average (0.9%). A site alone was relaxed once from the clean stack's structure, with no search for lower forms. ", "notes": ["In HSE06 and r²SCAN the program warned that an end may lie above its minimum, which would make the barrier from it too low."], "conventions": "The reaction energy is the end's less the start's. Each is this route's own local minimum, with the reactants or the products side by side, and their lowest form can lie well under it. Atoms keep their numbers in the clean stack, but for added ones and the site's own H, which follow those, and z runs across the layers. Each near atom is given in one periodic image, so a bond may cross the cell's edge. An IAO charge is an atom's charge in our DFT code's intrinsic atomic orbitals.", "bonds_in_HSE06": {"broken": ["Ge102–H213", "F214–H215"], "formed": ["Ge102–F214", "H213–H215"]}, "barrier_eV": {"HSE06": 1.86, "HISS": 2.03, "r²SCAN": 1.75, "r²SCAN+rVV10": 1.74, "RPBE": 1.69}, "reverse_barrier_eV": {"HSE06": 0.97, "HISS": 1.08, "r²SCAN": 0.92, "r²SCAN+rVV10": 0.91, "RPBE": 0.88}, "reaction_energy_eV": {"HSE06": 0.89, "HISS": 0.95, "r²SCAN": 0.83, "r²SCAN+rVV10": 0.83, "RPBE": 0.81}, "eV over the neutral passivated site alone and HF in the gas": {"start": {"HSE06": -0.1, "HISS": -0.15, "r²SCAN": -0.26, "r²SCAN+rVV10": -0.41, "RPBE": 0.15}, "top": {"HSE06": 1.76, "HISS": 1.88, "r²SCAN": 1.49, "r²SCAN+rVV10": 1.33, "RPBE": 1.84}, "end": {"HSE06": 0.79, "HISS": 0.8, "r²SCAN": 0.57, "r²SCAN+rVV10": 0.42, "RPBE": 0.96}}, "eV over the neutral passivated site alone and H₂ in the gas": {"start": {"HSE06": 0.08, "HISS": 0.04, "r²SCAN": 0.14, "r²SCAN+rVV10": 0.05, "RPBE": 0.39}, "top": {"HSE06": 1.94, "HISS": 2.07, "r²SCAN": 1.89, "r²SCAN+rVV10": 1.79, "RPBE": 2.08}, "end": {"HSE06": 0.97, "HISS": 0.99, "r²SCAN": 0.97, "r²SCAN+rVV10": 0.87, "RPBE": 1.2}}, "reaction_energy_between_the_separated_parts_eV": {"HSE06": -0.18, "HISS": -0.19, "r²SCAN": -0.4, "r²SCAN+rVV10": -0.45, "RPBE": -0.24}, "agreement_of_the_functionals": {"spread_of_the_barrier": "0.34 eV, or 18% of HSE06's barrier", "all_give_the_reaction_energy_one_sign": true}, "paths": {"HSE06": {"distance_along_it_angstrom": [0.0, 1.09, 2.33, 3.39, 4.53, 5.8, 7.51], "uncorrected_energy_eV": [0.0, 0.06, 0.26, 0.64, 1.86, 0.91, 0.89], "lengths_angstrom": {"Ge102–H213": [1.54, 1.54, 1.56, 1.57, 1.92, 2.76, 2.49], "Ge102–F214": [4.29, 3.73, 3.18, 2.91, 2.1, 1.79, 1.77], "H213–H215": [3.01, 2.34, 1.73, 1.45, 0.96, 0.75, 0.75], "F214–H215": [0.93, 0.92, 0.93, 0.93, 1.21, 1.8, 1.95]}}, "r²SCAN": {"distance_along_it_angstrom": [0.0, 1.1, 2.3, 3.41, 4.48, 5.75, 7.28], "uncorrected_energy_eV": [0.0, 0.05, 0.24, 0.64, 1.75, 0.81, 0.83], "lengths_angstrom": {"Ge102–H213": [1.54, 1.54, 1.55, 1.57, 1.91, 2.74, 2.53], "Ge102–F214": [4.34, 3.7, 3.2, 2.87, 2.11, 1.79, 1.78], "H213–H215": [3.0, 2.37, 1.74, 1.46, 0.95, 0.75, 0.75], "F214–H215": [0.94, 0.93, 0.93, 0.94, 1.23, 1.82, 1.92]}}}, "hydrogen's_vibrations_in_r²SCAN": {"moving_atoms_with_all_others_held": ["H213", "H215"], "harmonic_modes_per_cm": {"start": [506, 578, 635, 738, 2043, 3565], "top": ["1005i", 330, 784, 1085, 1458, 2020], "end": [317, 330, 492, 600, 725, 4263]}, "zero_point_energy_to_add_eV": {"barrier": {"H": -0.148, "D": -0.105}, "reverse_barrier": {"H": -0.065, "D": -0.046}, "reaction_energy": {"H": -0.083, "D": -0.059}}}, "rates": {"about": "Estimates as (kT/h) exp(−barrier/kT), with any zero-point term above, and with no entropy or tunnelling. They are for atoms that already lie as at that end, so the supply of a reactant isn't in them. A barrier under 0.15 eV has none, nor has a path with no top between its ends, or an end that is held or that lies over a dip. The isotope ratio is from the harmonic partition functions of the modes above. An error of 0.1 eV is a factor of 18 at 125 °C, and of 6 at 400 °C.", "forward at 125 °C": {"log10_per_second": {"HSE06": -8.8, "HISS": -10.9, "r²SCAN": -7.4, "r²SCAN+rVV10": -7.2, "RPBE": -6.6}, "spread_in_decades": 4.3, "rate_over_that_with_D_for_every_moving_H": 4.0}, "forward at 400 °C": {"log10_per_second": {"HSE06": 0.3, "HISS": -0.9, "r²SCAN": 1.2, "r²SCAN+rVV10": 1.2, "RPBE": 1.6}, "spread_in_decades": 2.5, "rate_over_that_with_D_for_every_moving_H": 2.5}, "reverse at 125 °C": {"log10_per_second": {"HSE06": 1.5, "HISS": 0.1, "r²SCAN": 2.1, "r²SCAN+rVV10": 2.2, "RPBE": 2.6}, "spread_in_decades": 2.5, "rate_over_that_with_D_for_every_moving_H": 2.6}, "reverse at 400 °C": {"log10_per_second": {"HSE06": 6.4, "HISS": 5.5, "r²SCAN": 6.7, "r²SCAN+rVV10": 6.8, "RPBE": 7.0}, "spread_in_decades": 1.5, "rate_over_that_with_D_for_every_moving_H": 2.2}}, "electrons_in_HSE06": {"gap of Si₀.₂₅Ge₀.₇₅, eV": 0.83, "start": {"iao_charges": {"H213": -0.05, "F214": -0.5, "H215": 0.47, "Ge102": -0.05}}, "top": {"iao_charges": {"H213": -0.16, "F214": -0.54, "H215": 0.28, "Ge102": 0.28}}, "end": {"iao_charges": {"H213": -0.04, "F214": -0.54, "H215": 0.06, "Ge102": 0.41}}}, "ends_in_HSE06": {"start": [{"atom": "H213", "bonds_angstrom": {"Ge102": 1.538}}, {"atom": "F214", "bonds_angstrom": {"H215": 0.935}}, {"atom": "H215", "bonds_angstrom": {"F214": 0.935}}, {"atom": "Ge102", "bonds_angstrom": {"H213": 1.538, "Si105": 2.399, "Si94": 2.418, "Ge91": 2.493}, "bond_angles_degrees": [104.5, 105.1, 105.6, 108.0, 115.5, 117.2]}], "end": [{"atom": "H213", "bonds_angstrom": {"H215": 0.75}}, {"atom": "F214", "bonds_angstrom": {"Ge102": 1.774}}, {"atom": "H215", "bonds_angstrom": {"H213": 0.75}}, {"atom": "Ge102", "bonds_angstrom": {"F214": 1.774, "Si105": 2.389, "Si94": 2.444, "Ge91": 2.542}, "bond_angles_degrees": [101.4, 104.8, 107.1, 107.5, 112.9, 123.1]}]}, "near_atoms_in_HSE06_angstrom": {"start": {"H215": [0.83, 0.1, 2.71], "H213": [-0.18, 0.29, -0.12], "F214": [0.11, 0.06, 3.3], "Ge102": [-1.21, 1.34, -0.58], "O195": [1.96, -2.03, 0.7], "O155": [2.31, 0.19, 1.81], "O158": [1.05, 2.39, 1.54], "Si97": [2.15, -1.99, -0.96], "Si94": [-2.69, 0.15, -2.08], "O212": [-2.7, -1.98, 0.21], "Ge89": [0.19, -2.74, -2.12], "Si133": [2.52, 1.78, 1.67], "O178": [-1.17, -2.28, 2.4], "Ge91": [0.12, 2.96, -1.93], "Si90": [3.0, 0.01, -2.05], "Si117": [3.02, -1.26, 1.65], "Si105": [-2.22, 2.63, 1.17], "Ge86": [-1.28, -1.26, -3.43], "Si141": [-2.12, -3.02, 1.31], "Ge81": [1.55, 1.49, -3.34], "O209": [-1.15, 3.73, 1.71], "O150": [-2.96, 1.97, 2.45], "Si127": [-0.57, -2.6, 3.88], "O143": [-3.34, 3.41, 0.3], "Ge73": [0.13, 0.15, -4.85], "O165": [3.26, -1.85, 3.11], "O188": [3.12, 2.25, 3.07], "O198": [1.04, -2.62, 4.13], "O205": [-1.27, -1.68, 5.0], "O174": [-0.1, 2.6, 5.33], "O204": [-1.23, 0.56, 6.33]}, "top, those over 0.1 Å from the start": {"H215": [0.0, 0.0, 0.0], "H213": [0.29, 0.31, -0.86], "F214": [-0.79, 0.03, 0.92], "O155": [2.4, 0.2, 1.77]}, "end, those over 0.1 Å from the start": {"H215": [0.37, -0.21, -1.32], "H213": [0.21, 0.13, -1.97], "F214": [-0.44, 0.21, 0.41], "Ge102": [-1.35, 1.42, -0.51], "Si105": [-2.28, 2.74, 1.24], "O150": [-2.98, 2.07, 2.54], "O143": [-3.42, 3.5, 0.39]}}, "other_routes_in_r²SCAN": ["Its top lies 0.30 eV under the given one's, and in it Si90–F214 also forms and Ge102–F214 doesn't change as named."], "run_times": ["r²SCAN relaxation in our DFT code (212 atoms): 55 s on 16 vCPUs (AMD EPYC).", "r²SCAN single point with a search for lower states in our DFT code, 5 runs (212 to 214 atoms): 140 to 822 s each on 16 vCPUs (AMD EPYC, AMD EPYC 9755, Intel Xeon).", "sketches of the reaction's routes from a model of springs: 3 s on 2 vCPUs (AMD EPYC).", "searches for saddles and their ends with a learned potential, and not DFT (214 atoms): 36 s on one shared H100.", "r²SCAN single point in our DFT code, 2 runs (214 atoms): 62 to 148 s each on 16 vCPUs (AMD EPYC, Intel Xeon).", "r²SCAN relaxation of a reaction's end in our DFT code, 5 runs (212 to 214 atoms): 116 to 203 s each on 16 vCPUs (AMD EPYC, Intel Xeon).", "r²SCAN elastic band in our DFT code, 2 runs (214 atoms): 1,247 to 1,993 s each on 16 vCPUs (Intel Xeon).", "HSE06 relaxation in our DFT code (212 atoms): 328 s on 16 vCPUs (AMD EPYC).", "HSE06 single point with a search for lower states in our DFT code (212 atoms): 38 s on one H200.", "HSE06 relaxation of a reaction's end in our DFT code, 3 runs (212 to 214 atoms): 258 to 1,087 s each on 16 vCPUs (AMD EPYC, Intel Xeon).", "HSE06 elastic band in our DFT code (214 atoms): 2,831 s on 32 vCPUs (AMD EPYC).", "HSE06 single point with a search for lower states in our DFT code, 4 runs (212 to 214 atoms): 616 to 1,205 s each on 32 vCPUs (AMD EPYC, AMD EPYC 9755).", "HISS single point with a search for lower states in our DFT code, 4 runs (212 to 214 atoms): 796 to 1,525 s each on 32 vCPUs (AMD EPYC, Intel Xeon).", "HISS single point with a search for lower states in our DFT code (212 atoms): 64 s on one H100.", "RPBE single point with a search for lower states in our DFT code, 5 runs (212 to 214 atoms): 89 to 323 s each on 16 vCPUs (AMD EPYC, Intel Xeon, Intel Xeon Platinum 8488C).", "r²SCAN+rVV10 single point with a search for lower states in our DFT code, 5 runs (212 to 214 atoms): 110 to 423 s each on 16 vCPUs (AMD EPYC, AMD EPYC 9755, Intel Xeon 6975P-C).", "r²SCAN displacements of hydrogen in our DFT code, 3 runs (214 atoms): 363 to 1,148 s each on 16 vCPUs (AMD EPYC, Intel Xeon)."]}